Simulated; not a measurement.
{"formula": "Al2SbAs", "space_group": "I-42d", "property": "Seebeck coefficient against doping and temperature", "of": {"carriers": "electrons"}, "method": {"name": "Boltzmann equation at a constant relaxation time, on HSE06's bands with spin–orbit coupling, as our own script fitted them to its levels and r²SCAN's", "program": "The DFT code and BoltzTraP2 26.3.1"}, "notes": ["BoltzTraP2 interpolated the bands from 224 k-points that symmetry leaves distinct, and misses further points near the edges by about 1 meV.", "Each mass is that of one parabolic band with as many electrons and the same conductivity or Seebeck coefficient.", "The values without an axis are for grains of all orientations side by side.", "While one sign of carrier conducts, the coefficient depends on how the relaxation time changes with energy, and not on its length. The second set of values has scattering in proportion to the density of states, which in doped crystals missed measurements by more, nearly always falling short, and sometimes had the wrong sign.", "Doping only moves the Fermi level in the static crystal's bands, which is crude at 10²¹ per cm³. Phonon drag and polarons are left out, and whether the crystal can be so doped or so heated isn't calculated.", "The remaining notes are on the crystal's structure and ground state.", "The gap in r²SCAN+rVV10 is typically 20 to 30% too narrow, by our tests.", "With spin–orbit coupling a gap in r²SCAN+rVV10 is usually too narrow, so it needn't be nearer the real one than the gap without."], "caution": "Some of these results are doubtful; see the notes after them.", "structure": {"cell": {"a": 5.914, "c": 11.784}, "sites": [["Al", "8d", 0.2763, 0.25, 0.125], ["Sb", "4a", 0, 0, 0], ["As", "4b", 0, 0, 0.5]], "relaxed_in": "r²SCAN+rVV10", "starting_structure": "a calculated one from the Alexandria database"}, "values": {"net_doping_per_cm3": [1e+18, 1e+19, 1e+20, 1e+21], "seebeck_coefficient_microvolt_per_K": {"300 K": [-473, -278, -109, -31], "600 K": [-566, -369, -184, -64], "900 K": [-625, -428, -238, -98]}, "seebeck_coefficient_with_scattering_by_density_of_states_microvolt_per_K": {"300 K": [-416, -226, -71, -15], "600 K": [-508, -312, -132, -29], "900 K": [-562, -365, -177, -45]}, "seebeck_coefficient_by_axis_microvolt_per_K": {"a": {"300 K": [-470, -276, -108, -33], "600 K": [-566, -369, -185, -67], "900 K": [-628, -430, -241, -101]}, "c": {"300 K": [-478, -282, -110, -24], "600 K": [-566, -368, -181, -54], "900 K": [-620, -422, -230, -90]}}, "conductivity_over_relaxation_time_1e18_per_ohm_m_s": {"300 K": [0.081, 0.81, 7.7, 60], "600 K": [0.076, 0.76, 7.3, 60], "900 K": [0.071, 0.71, 6.9, 60]}, "conductivity_over_relaxation_time_by_axis_1e18_per_ohm_m_s": {"a": {"300 K": [0.085, 0.85, 8.0, 66], "600 K": [0.079, 0.79, 7.6, 66], "900 K": [0.075, 0.75, 7.3, 65]}, "c": {"300 K": [0.073, 0.73, 7.2, 49], "600 K": [0.07, 0.69, 6.7, 49], "900 K": [0.064, 0.64, 6.2, 48]}}, "undoped_seebeck_coefficient_microvolt_per_K": {"900 K": -228}, "undoped_seebeck_coefficient_with_scattering_by_density_of_states_microvolt_per_K": {"900 K": -245}, "undoped_seebeck_coefficient_by_axis_microvolt_per_K": {"a": {"900 K": -266}, "c": {"900 K": -146}}, "undoped_conductivity_over_relaxation_time_1e18_per_ohm_m_s": {"900 K": 0.00024}, "undoped_conductivity_over_relaxation_time_by_axis_1e18_per_ohm_m_s": {"a": {"900 K": 0.00025}, "c": {"900 K": 0.00023}}, "undoped_carriers_of_each_sign_per_cm3": {"900 K": 2000000000000000.0}, "fermi_level_above_the_conduction_band_bottom_eV": {"300 K": [-0.07, -0.01, 0.09, 0.36], "600 K": [-0.21, -0.08, 0.06, 0.35], "900 K": [-0.36, -0.18, 0.01, 0.33]}, "conductivity_mass_in_electron_masses": {"300 K": [0.35, 0.35, 0.36, 0.47], "600 K": [0.37, 0.37, 0.39, 0.47], "900 K": [0.4, 0.4, 0.41, 0.47]}, "seebeck_mass_in_electron_masses": {"300 K": [0.85, 0.85, 0.86, 1.0], "600 K": [0.88, 0.88, 0.9, 1.1], "900 K": [0.93, 0.93, 0.95, 1.2]}, "highest_power_factor_over_relaxation_time_1e10_W_per_m_K2_s": {"300 K": 9.4, "600 K": 27, "900 K": 57}, "doping_at_that_power_factor_per_cm3": {"300 K": 7e+19, "600 K": 2e+20, "900 K": 1e+21}, "seebeck_coefficient_at_that_power_factor_microvolt_per_K": {"300 K": -132, "600 K": -128, "900 K": -98}, "with_a_coefficient_of_at_least_100_microvolt_per_K": {"highest_power_factor_over_relaxation_time_1e10_W_per_m_K2_s": {"900 K": 57}, "doping_at_that_power_factor_per_cm3": {"900 K": 9e+20}, "seebeck_coefficient_at_that_power_factor_microvolt_per_K": {"900 K": -101}}, "gap_of_these_bands_eV": 1.68}, "ground_state": {"method": "r²SCAN+rVV10", "program": "dft", "energy_above_hull_meV_per_atom": 18, "magnetic_order": "none"}, "notes_on_the_results": {"notes": ["The bands are r²SCAN's, corrected by a fit to HSE06's own levels at 44 k-points. Near the edges the fit misses a point that is left out of it by about 1 meV, on average.", "The bands have a gap of 1.68 eV, against a gap of 1.43 eV in r²SCAN with spin–orbit coupling.", "Within 0.3 eV of their bottom, the conduction bands have minima at Γ (one valley) and at the zone-boundary point k = (0, 0, 1) (one valley, shared by 2 bands, 0.01 eV higher). Here k is in the reciprocal axes of the conventional cell. Valleys with a barrier of under 15 meV between them count as one.", "The undoped values hang on the gap, and the coefficient above all on the assumption that electrons and holes have the same relaxation time. At 900 K they hold only for a perfect crystal, since a real one's defects can outnumber so few carriers. At 900 K the coefficient can be tens of μV/K off, since the sums count no state over 18 kT from the Fermi level. At 300 and 600 K the gap is too wide for the sums to give them.", "The highest power factor is sought among the dopings of 10¹⁷ to 10²¹ per cm³ that give the coefficient the carriers' own sign, and leave the Fermi level within 0.5 eV of the gap. At 900 K it is still rising at one of those limits. At 900 K its coefficient is under 100 μV/K in size, so the carriers' own conduction of heat would leave a poor thermoelectric."], "on_the_method": {"known_error": "In our only tests with gaps over 1 eV in r²SCAN, on three oxides and TiCoSb, whose gaps reach 2.2 eV, it fell short of all 14 measured coefficients, typically by a third."}}, "run_times": {"this_property": ["r²SCAN single point, 2 runs (8 atoms): 6 s (75 k-points) and 6 s (200 k-points) on 4 vCPUs.", "r²SCAN single point with band energies, 2 runs (8 atoms, 75 k-points): 7 s (bands at 49 k-points) and 7 s (bands at 23 k-points) on 4 vCPUs.", "r²SCAN+SOC single point with band energies, 4 runs (8 atoms, 75 k-points): from 11 s (bands at 16 k-points) to 32 s (bands at 104 k-points) on 16 vCPUs (AMD EPYC), summing to 86 s.", "r²SCAN+SOC single point with band energies (8 atoms, 75 k-points, bands at 8 k-points): 21 s on 4 vCPUs (AMD EPYC).", "Gaussian-process model of a hybrid's correction to the bands, 3 runs: 2 s each on 4 vCPUs (AMD EPYC), summing to 6 s.", "HSE06+SOC single point with band energies, 2 runs (8 atoms, 32 k-points, light settings): 2.8 min (bands at 16 k-points) and 3.8 min (bands at 20 k-points) on 16 vCPUs (AMD EPYC).", "BoltzTraP2, band interpolation and Boltzmann transport (8 atoms, 20 bands, 224 irreducible k-points): 12 s on 4 vCPUs (AMD EPYC).", "BoltzTraP2, band interpolation and search for valleys (8 atoms, 20 bands, 224 irreducible k-points): 10 s on 4 vCPUs (AMD EPYC).", "Together these used 2.2 vCPU-hours."]}}